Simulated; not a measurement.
{"formula": "Ba4Pd3Ga", "space_group": "Pmm2", "property": "orbital make-up of the electronic states", "method": {"name": "r²SCAN, with Löwdin's projections of the states", "program": "our DFT code", "known_error": "In our tests on 61 crystals, our DFT code and VASP agreed within 0.05 eV on a centre and 1 point on a share nine times in ten, but another choice of orbitals often changes a share by 10 to 60% of itself, and typically moves a centre by 0.1 eV, or by 0.3 for an early metal's d and 0.7 for a metal's p."}, "notes": ["Our DFT code projects the states on free atoms' orbitals, made orthogonal by Löwdin's method, and our own script averages over energy, so counts and shares are approximate.", "A shell's centre is the mean energy of the middle 80% of its filled states, over all its element's atoms, and its marks are the means around their 10% and 90% points. Its count includes its share of the bonds, so a formally empty shell has one too.", "Energies are from the Fermi level, and states are counted down to −12 eV, or −17 for Ba 5p, Ga 4s and Ga 4p. A shell may have gaps between its marks, so its centre is a mean and needn't be a level. Weight in a distant band can pull a mark far out, and the centre too.", "Densities of states are of both spins, and are converged to about 5%, except beside narrow peaks and in dips. Those at the Fermi level are averaged over about 0.1 eV, so beside a steep edge they take in its tail.", "The rest of the states lies in shells that aren't named, such as most elements' outer s, or in no orbital, as between the atoms. Most metals' empty p shells aren't projected on, so their neighbours' counts and shares take in part of that weight.", "The empty d shell of Ba is projected on for the shares, and not for the counts.", "The d shell of Ba is wide enough to take in part of the neighbours' states, so its weight at the Fermi level can be too high.", "These states are calculated without spin–orbit coupling, which would split Ba 5p."], "values": {"filled_shells": {"Ba 5p": {"electrons_per_atom": 6.0, "centre_eV": -14.06, "lower_mark_eV": -14.4, "upper_mark_eV": -13.8}, "Pd 4d": {"electrons_per_atom": 9.6, "centre_eV": -2.66, "lower_mark_eV": -3.2, "upper_mark_eV": -1.8}, "Ga 4s": {"electrons_per_atom": 1.6, "centre_eV": -5.99, "lower_mark_eV": -6.7, "upper_mark_eV": -2.1}, "Ga 4p": {"electrons_per_atom": 2.8, "centre_eV": -1.53, "lower_mark_eV": -5.4, "upper_mark_eV": -0.2}}, "states_at_the_fermi_level_per_eV_per_atom": 0.58, "mean_states_per_eV_per_atom_in_ranges_from_the_fermi_level": {"−1.5 to 0 eV": 0.51, "−0.3 to 0 eV": 0.54, "0 to 0.3 eV": 0.73, "0 to 1.5 eV": 0.89}, "shares_at_the_fermi_level_percent": {"Ba 5d": 47, "Ga 4p": 25, "Pd 4d": 8, "the rest": 19}, "states_at_the_fermi_level_per_eV_per_atom_of_its_element": {"Ba 5d": 0.54, "Pd 4d": 0.13, "Ga 4s": 0.021, "Ga 4p": 1.16}}, "structure": {"cell": {"a": 4.543, "b": 4.688, "c": 12.135}, "sites": [["Ba", "1a", 0, 0, 0], ["Ba", "1b", 0, 0.5, 0.2956], ["Ba", "1c", 0.5, 0, 0.5148], ["Ba", "1d", 0.5, 0.5, 0.7747], ["Pd", "1a", 0, 0, 0.7129], ["Pd", "1b", 0, 0.5, 0.5737], ["Pd", "1c", 0.5, 0, 0.1882], ["Ga", "1d", 0.5, 0.5, 0.0966]], "relaxed_in": "r²SCAN", "starting_structure": "a calculated one from the Alexandria database"}, "ground_state": {"method": "r²SCAN", "program": "our DFT code", "energy_above_hull_meV_per_atom": 44, "magnetic_order": "none"}, "notes_on_the_results": {"notes": ["Within 1.5 eV of the Fermi level the density of states, per eV and atom and averaged over about 0.1 eV, is highest (1.36) at +1.10 eV. Within 1.5 eV of the Fermi level it is lowest (0.19) at −0.75 eV."]}, "run_times": {"this_property": ["Our DFT code, r²SCAN single point with density of states, 2 runs (8 atoms, 192 k-points, 1,260-point k-mesh for the density of states): 51 to 52 s each on 16 vCPUs (AMD EPYC).", "Of these, the runs added for the analysis of the shells (methods run: r²SCAN) used 14 vCPU-minutes.", "Of these, the runs added for the analysis of the Fermi level (methods run: r²SCAN) used 14 vCPU-minutes.", "A calculation may also rest on runs that weren't added for it."]}}